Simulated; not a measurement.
{"step": "Al(CH3)2ClF* → Al(CH3)2Cl* + F*", "face": "Al₃Ta(110)", "about": "Part of a network of reactions for the thermal atomic layer deposition of Al3Ta on itself. The slab was cut from the crystal at rev-vdW-DF2's lattice (a = 3.846, c = 8.550 Å), and is 8.1 Å thick, with its lowest 57% of atoms held and Al outermost. In rev-vdW-DF2 it had the lowest surface energy of 23 endings of 9 low-index faces that aren't polar, each in its smallest cell, at chemical potentials midway between those of the film's equilibria with its two neighbouring solids. In rev-vdW-DF2's tests of this slab with Cl, CO and an adatom, a finer k-mesh than the energies' moved an energy of adsorption by up to 0.01 eV (0.7%), a wider cell (where the site was the same) by 0.01 eV (0.6%), and more held layers by 0.04 eV (2.3%), where the percentages are of those energies' mean size.", "method": "Plane-wave PAW DFT in our DFT code. rev-vdW-DF2 made the structures and vibrations, from starts that learned potentials proposed, and r²SCAN+rVV10, optB88-vdW and RPBE are single points on those structures. optB88-vdW is close kin to rev-vdW-DF2, so their agreement shows little, and RPBE has no dispersion, so it binds large fragments too weakly. A star marks what is adsorbed. Each fragment is alone in its cell on a clean face, where a film that grows is crowded and rough. Energies are electronic, with no zero-point energy unless they say so. The slab is Al66Ta18, with its lowest 48 atoms held, in a cell of 1.40 nm² by 27.5 Å, with a dipole correction. Its k-mesh is 2×2 shifted for structures and 3×3 for energies, which are extrapolated from a Gaussian smearing of 0.2 eV. Each energy had a search for lower electronic states. rev-vdW-DF2's also tested for a magnet, and the other methods have spin only where it found one. Wavenumbers are with the slab held still, so by the reduced mass the stretch of a bond to one of its atoms is too low, by up to about half where that atom is much the lighter. Reactants and products are each at their lowest found, and apart, from runs that aren't among those timed here. For a metal complex that any cycle doses, a whole silane, H2, O2, O3 and N2O, that is only among the forms in which it lands from the gas. Atoms count as bonded within 1.22 times the sum of their covalent radii plus 0.1 Å, and hollows of different stacking aren't told apart.", "search": "The learned potential PET-MAD began 18 scans and 40 guesses with the bonds half made, and refined the lowest, which it also tried at 24 other places. Another learned potential climbed from 32 copies of the lowest tops. DFT tried 4 of the lowest paths, and a lower one may exist. Moves between sites and conformers are taken to be faster than the step. One calculator jumped between all these structures, which is the likely cause of any warning on its trajectory's energy.", "known_errors": ["Against 15 barriers of small molecules on Ru, Rh, Ir and NiAl, derived from measurements (three are those of functionals that match molecular beams, one of them RPBE), the mean absolute error was 0.41 eV (46% of the mean size) in rev-vdW-DF2, 0.50 (55%) in r²SCAN+rVV10, 0.35 (39%) in optB88-vdW and 0.16 (18%) in RPBE. On average rev-vdW-DF2 put the 7 from the gas 0.56 eV (77%) too low, the 5 splittings on the surface 0.29 eV (31%) too low and the 3 recombinations 0.28 eV (22%) too high. In rev-vdW-DF2, 29 differences between them of over 0.2 eV (0.87 on average) were 58% off, and 86% had the right sign. So rev-vdW-DF2 missed our pass mark (0.2 eV and 25%, with differences under 50% off and 85% right in sign). RPBE met it. Trends between faces are barely tested. No measured case had a halogen, a precursor or a large ligand, or was on Mo or a silicide.", "In all 26 whole reactions that were checked against tabulated enthalpies (of metal halides, carbonyls and RuO₄), all four methods put the way from the gaseous precursor to the film too far uphill, by a mean 1.6 to 1.9 eV a molecule (47% to 57% of the mean size). Their spread doesn't show this error, and how it's shared among the steps is unknown.", "A random 162 steps were searched again on PET-MAD alone, about three times as hard and from another seed. In rev-vdW-DF2 its top was over 0.1 eV lower (about 14% of a typical barrier) in 24, and that much higher in 11. Only 10 of the lower ones were converged saddles that lead to the products, and those were at most 0.5 eV lower.", "As a test of the program alone, VASP made r²SCAN+rVV10 single points on the same structures for 1099 steps of smaller fragments without spin. Its barriers differed from our DFT code's by a mean 0.004 eV (0.6% of their mean size), and by at most 0.03."], "outcome": "The top is a saddle that was converged on DFT's forces, with a negative curvature along its mode. DFT relaxations from its two sides gave the structures before and after it. Those could stop at 0.05 eV/Å, so either may be a shelf and no true minimum.", "top_above_the_reactants_eV": {"r²SCAN+rVV10": 1.14, "optB88-vdW": 1.08, "RPBE": 1.2}, "reaction_energy_eV": {"rev-vdW-DF2": 0.23, "r²SCAN+rVV10": 0.17, "optB88-vdW": 0.38, "RPBE": 0.49, "range": "0.32 eV, 101% of their mean size (0.21 eV without RPBE)", "signs": "agree"}, "rates": {"about": "By transition-state theory, at kT/h over the highest in free energy of the top and the two sides, with no tunnelling, diffusion or count of equivalent paths. Where two fragments meet, a constant is per site, and is to be multiplied by both coverages. The adsorbate's atoms vibrate harmonically on a rigid slab, with imaginary modes and those under 50 cm⁻¹ raised to that, which understates the entropy of what is loosely bound.", "°C": [200, 300, 400], "forward": {"rev-vdW-DF2_zero_point_change_to_the_top_eV": -0.02, "rev-vdW-DF2_prefactor_over_the_top_at_300_°C_per_s": "2.3e+12", "log10_rate_constant_per_s": {"rev-vdW-DF2": [1.7, 3.6, 4.9], "r²SCAN+rVV10": [0.4, 2.5, 4.0], "optB88-vdW": [1.1, 3.1, 4.5], "RPBE": [-0.2, 2.0, 3.6], "range": [1.9, 1.6, 1.3], "range_without_RPBE": [1.3, 1.1, 0.9]}}, "backward": {"rev-vdW-DF2_zero_point_change_to_the_top_eV": 0.01, "rev-vdW-DF2_prefactor_over_the_top_at_300_°C_per_s": "2.1e+13", "log10_rate_constant_per_s": {"rev-vdW-DF2": [4.8, 6.3, 7.3], "r²SCAN+rVV10": [3.0, 4.8, 6.1], "optB88-vdW": [5.8, 7.1, 8.1], "RPBE": [5.7, 7.1, 8.0], "range": [2.8, 2.3, 2.0], "range_without_RPBE": [2.8, 2.3, 2.0]}}}, "in_rev-vdW-DF2": {"apart": {"Al(CH3)2ClF*": "Cl to 1 Al; F to 1 Al", "Al(CH3)2Cl*": "Al to 3 Al and 1 Ta; C to 1 Al; Cl to 1 Al", "F*": "F to 2 Al"}, "along_the_path": {"before": {"eV_against_the_top_on_the_structures_mesh": -0.89, "parting_Al1–F11_Å": 1.82, "bonded": "Cl to 1 Al; F to 1 Al"}, "top": {"eV_against_the_top_on_the_structures_mesh": 0.0, "parting_Al1–F11_Å": 2.78, "bonded": "Al to 2 Al; Cl to 1 Al; F to 1 Al"}, "after": {"eV_against_the_top_on_the_structures_mesh": -0.05, "parting_Al1–F11_Å": 4.18, "bonded": "Al to 2 Al; Cl to 1 Al; F to 1 Al"}}, "at_the_top": {"bonds_to_the_slab_Å": {"Al1–Al(s)": [2.99, 3.13], "Cl10–Al(s)": [2.39], "F11–Al(s)": [1.72]}, "own_bonds_Å": {"Al1–C2": 1.97, "Al1–C6": 1.97, "Al1–Cl10": 2.37}, "bader_charge_e": -1.18, "bader_charges_e": {"Al1": 2.04, "C2": -0.7, "C6": -0.72, "Cl10": -0.89, "F11": -0.92}, "work_function_eV": {"clean": 4.01, "with_it": 4.4}, "largest_move_of_a_slab_atom_Å": 0.21, "wavenumbers_cm-1": "64i 51 53 70 79 94 129 133 146 153 168 198 215 270 510 535 571 652 664 679 719 1158 1164 1379 1388 1393 1401 2910 2912 2979 2986 3029 3036", "structure_Å": "Al1 0.00 0.00 2.32; C2 1.26 1.37 2.95; H3 1.01 2.40 2.65; H4 1.20 1.34 4.05; H5 2.30 1.14 2.66; C6 -1.69 -0.59 3.14; H7 -1.54 -0.50 4.23; H8 -2.52 0.06 2.85; H9 -1.96 -1.64 2.94; Cl10 1.41 -1.90 2.53; F11 -1.38 2.38 1.90; Al(s) -1.44 -1.55 0.01; Al(s) 1.27 -1.63 0.16; Al(s) -1.45 2.69 0.21"}}, "run_times": ["a search for a fragment's poses with the learned potential PET-MAD (95 atoms): 758 s on 16 vCPUs (Intel Xeon).", "a search for a step's saddles with the learned potential PET-MAD (95 atoms): 1,927 s on 16 vCPUs (Intel Xeon).", "rev-vdW-DF2 search for a saddle and its ends in our DFT code, with the learned potential PET-MAD choosing the steps, 2 runs (95 atoms): 365 to 1,516 s each on 16 vCPUs (AMD EPYC).", "rev-vdW-DF2 relaxation of a slab in our DFT code (84 atoms): 35 s on 16 vCPUs (AMD EPYC).", "rev-vdW-DF2 single point on a slab in our DFT code, with a search for lower electronic states, 3 runs (84 to 95 atoms): 17 to 292 s each on 16 vCPUs (AMD EPYC).", "r²SCAN+rVV10 single point on a slab in our DFT code, with a search for lower electronic states, 2 runs (84 to 95 atoms): 101 to 367 s each on 16 vCPUs (AMD EPYC, Intel Xeon).", "optB88-vdW single point on a slab in our DFT code, with a search for lower electronic states, 2 runs (84 to 95 atoms): 38 to 76 s each on 16 vCPUs (AMD EPYC).", "RPBE single point on a slab in our DFT code, with a search for lower electronic states, 2 runs (84 to 95 atoms): 43 to 194 s each on 16 vCPUs (AMD EPYC, Intel Xeon).", "searches for saddles and their ends with a learned potential, and not DFT (95 atoms): 22 s on one shared H100.", "rev-vdW-DF2 force constants of an adsorbate by finite differences in our DFT code, 2 runs (95 atoms): 616 to 1,763 s each on 16 vCPUs (Intel Xeon)."]}